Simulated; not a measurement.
{"material": "amorphous Si₆₆Zr₂₃Zn₁₁ oxide", "family": "silicate glasses and oxynitrides", "design": {"base": "Si", "second": "Zr", "second_percent": 23, "third": "Zn", "third_percent": 11, "fourth": null, "fourth_percent": 0, "nitrogen": 0}, "nominal_atomic_percent": {"O": 65.4, "Si": 22.84, "Zn": 3.81, "Zr": 7.96}, "method": "The learned potential PET-MAD-S 1.6 cooled 6 melts of about 101 atoms (starting temperature 3800 to 4400 K) at 83 to 98 K/ps, with its pressure corrected to DFT's, to 45% of their starting temperature, and then to 300 K in a few ps. r²SCAN+rVV10 then relaxed each glass's atoms and volume at 0 K. Springs kept the hot anions from pairing. So fast a quench leaves more disorder than a real glass has, and the composition may really crystallise or unmix. VASP then calculated the cells in r²SCAN+rVV10 at one k-point, without spin. A cell counts as relaxed if no force is over 0.15 eV/Å. A learned potential proposes how the ions follow a strain or a field, and directions in which it slides are pinned. That can leave one cell's modulus a fifth too high. The moduli are Voigt's averages, an upper bound. Neighbours are counted within 1.32 times the cation's usual distance to its three nearest anions, and their means are over the cations. The mean bond length averages each kind of bond's median. The formation energy is from the elements' crystals and molecules, whose runs had their own cutoff and k-meshes, with no correction. The electrons' responses are plain r²SCAN's. The spectrum is of independent electrons on a finer mesh, with the empty bands raised by HSE06's shift. Tauc's line is fitted where α is 30,000 to 200,000 per cm, and no gap is given where it ends well below the cells' lowest transitions. The index is at 633 nm, from ε∞ in a finite field, with that spectrum's dispersion.", "check_against_measurements": {"summary": "Against measurements on dense films and bulk glasses of oxides and oxynitrides, this method's mean error, and its root-mean-square error in a change, were: density 1% low and 5% (45 cases); Young's modulus 18% low and 21% (29 cases); index 1% high and 3% (34 cases); dielectric constant κ 3% low and 37% (76 cases); Tauc gap 13% low and 23% (31 cases, and 1 with no value). Over amorphous materials of all sorts, they were 1% high and 2% for 50 bond lengths, and 1% high and 13% for 53 coordination numbers. No formation energy or thermal conductivity was compared.", "properties": {"density": {"bar": "met", "least_change_taken_as_resolved": "12%"}, "Young's modulus": {"bar": "missed, with an error in a change of 21% (23% among films), against a bar of 11% and 64% for predicting no change", "least_change_taken_as_resolved": "26%"}, "refractive index": {"bar": "missed, with an error in a change of 4.1% among films, against a bar of 3.5% and 19% for predicting no change", "least_change_taken_as_resolved": "7%"}, "dielectric constant κ": {"bar": "missed, with an error in a change of 37% (45% among films), against a bar of 15% and 90% for predicting no change", "least_change_taken_as_resolved": "57%"}, "Tauc gap": {"bar": "missed, with an error in a change of 23%, against a bar of 9% and 39% for predicting no change", "least_change_taken_as_resolved": "26%"}, "mean bond length": {"bar": "missed, with an error in a change of 2.7% among films, against a bar of 2% and 22% for predicting no change", "least_change_taken_as_resolved": "4%"}, "mean coordination number": {"bar": "missed, with an error in a change of 13% (15% among films), against a bar of 10% and 69% for predicting no change", "least_change_taken_as_resolved": "17%"}}}, "density_g_per_cm3": {"mean": 3.139, "standard_error": 0.048, "cells": 6}, "youngs_modulus_gpa": {"mean": 73.955, "standard_error": 3.591, "cells": 6}, "refractive_index": {"mean": 1.656, "standard_error": 0.013, "cells": 4}, "static_dielectric_constant": {"mean": 6.991, "standard_error": 0.277, "cells": 4}, "tauc_gap_ev": {"mean": 5.919, "standard_error": 0.061, "cells": 4}, "mean_coordination": {"mean": 4.392, "standard_error": 0.038, "cells": 6}, "mean_bond_length_angstrom": {"mean": 1.799, "standard_error": 0.007, "cells": 6}, "formation_energy_ev_per_atom": {"mean": -2.999, "standard_error": 0.005, "cells": 6}, "reuss_lower_bound_on_youngs_modulus_gpa": 66.966, "neighbours": {"O": {"Si": {"number": 1.397, "median_distance_angstrom": 1.623}, "Zn": {"number": 0.235, "median_distance_angstrom": 2.003}, "Zr": {"number": 0.691, "median_distance_angstrom": 2.083}}, "Si": {"O": {"number": 4.0, "median_distance_angstrom": 1.623}}, "Zn": {"O": {"number": 4.043, "median_distance_angstrom": 2.003}}, "Zr": {"O": {"number": 5.688, "median_distance_angstrom": 2.083}}}, "spectrum": {"note": "Near and below the gap it includes the defect states that so fast a quench leaves.", "photon_energy_ev": [4.9, 5.4, 5.9, 6.4, 6.9, 7.4, 7.9, 8.4, 8.9], "epsilon_2": [0.0, 0.004, 0.047, 0.201, 0.742, 1.384, 1.792, 1.905, 1.841]}, "notes_on_the_results": {"remarks": ["HSE06's highest filled and lowest empty levels at Γ, which may be a defect's, lie 5.13, 5.32, 5.79, 5.01 eV apart in the cells. It puts the six levels on each side of the gap 1.24 eV further apart, on average, than r²SCAN does.", "Tauc's line is fitted to the cells' mean r²SCAN spectrum of independent electrons, raised by that much, where α is 30,000 to 200,000 cm⁻¹. α first reaches 10,000 cm⁻¹ at 6.00 eV and 100,000 cm⁻¹ at 6.80 eV.", "The cells' own indices are 1.657, 1.618, 1.680, 1.669, and those cells' mean density is 3.154 g/cm³."]}, "run_times": ["melt and quench on the learned potential PET-MAD-S 1.6 (with VASP's single points, to correct its pressure), 6 runs (99 to 101 atoms): 6,332 to 6,980 s each on 4 vCPUs (AMD EPYC).", "r²SCAN+rVV10 relaxation in VASP, 6 runs (99 to 101 atoms): 484 to 3,423 s each on 16 vCPUs (AMD EPYC).", "r²SCAN response to a field in VASP, 4 runs (99 to 101 atoms): 1,276 to 2,604 s each on 16 vCPUs (AMD EPYC, Intel Xeon).", "r²SCAN+rVV10 force constants in VASP, 4 runs (99 to 101 atoms): 901 to 1,151 s each on 16 vCPUs (AMD EPYC, Intel Xeon).", "r²SCAN+rVV10 elastic constants in VASP, 6 runs (99 to 101 atoms): 1,491 to 2,845 s each on 16 vCPUs (AMD EPYC, Intel Xeon).", "HSE06 levels in VASP, 4 runs (99 to 101 atoms): 169 to 334 s each on 16 vCPUs (AMD EPYC, Intel Xeon).", "r²SCAN optical spectrum in VASP, 4 runs (99 to 101 atoms): 429 to 939 s each on 16 vCPUs (AMD EPYC, Intel Xeon).", "r²SCAN response to a field in VASP (again, by damped steps, as the Born charges had missed their sum rule), 2 runs (99 to 101 atoms): 1,734 to 1,912 s each on 16 vCPUs (Intel Xeon)."]}